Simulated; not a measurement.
{"formula": "La7Ru2Ag2", "space_group": "Cmmm", "property": "Bader charges", "method": {"name": "r²SCAN, with Bader's analysis of the density", "program": "our DFT code", "known_error": "In our tests on over 100 crystals, our DFT code's and VASP's mean charges of an element differed by 0.01 e in the median, and by about 0.3 e at most, in perchlorates, where our DFT code's match a calculation with all the electrons."}, "notes": ["Sites are numbered by element in the order of the structure's list, and are given only where an element's atoms differ by 0.05 e or more.", "A Bader charge is not an oxidation state: in a salt it's usually smaller, and in an alloy it also counts how the atoms share the space.", "Our own script averages the atoms' charges, and gives any maximum of the density on a bond between two like atoms of a non-metal or metalloid to those atoms.", "Electrons between the atoms, as in an electride, count as an atom's unless the density has a maximum there."], "values": {"mean_charges_e": {"La": 0.97, "Ru": -2.01, "Ag": -1.37}, "charges_of_unlike_sites_e": {"La1": 1.2, "La2": 0.92, "La3": 0.93}, "mean_basin_volumes_Å3": {"La": 28.9, "Ru": 32.0, "Ag": 36.6}}, "structure": {"cell": {"a": 8.079, "b": 11.727, "c": 7.165}, "sites": [["La", "2a", 0, 0, 0], ["La", "4l", 0, 0.5, 0.2489], ["La", "8m", 0.25, 0.25, 0.2567], ["Ru", "4i", 0, 0.2993, 0], ["Ag", "4h", 0.1672, 0, 0.5]], "relaxed_in": "r²SCAN", "starting_structure": "a calculated one from the Alexandria database"}, "ground_state": {"method": "r²SCAN", "program": "our DFT code", "energy_above_hull_meV_per_atom": 101, "magnetic_order": "none"}, "run_times": {"this_property": ["Our DFT code, r²SCAN single point with Bader charges (11 atoms, 288 k-points): 31 s on 16 vCPUs (Intel Xeon)."]}}